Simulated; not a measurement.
{"property": "binding of a point defect to a dislocation", "host": "SiC", "host_structure": "zinc-blende", "dislocation": "Lomer edge dislocation", "burgers_vector": "1/2⟨110⟩, 3.08 Å long", "line": "⟨110⟩", "glide_plane": "{001}", "core": "Si core", "form": "5/7 ring (rings as seen along the line)", "defect": "F in place of C", "series": ["Substitutes for C, and its vacancy, at the Lomer edge dislocation (Si core) in 3C-SiC, by defect", "F in place of C at the dislocations of 3C-SiC, by dislocation"], "definition": "The defect's energy in the perfect crystal less that at its best place found at the core, each over the same cell without it, so that a positive value means attraction. The defect is defined by the atoms added and removed, and may take any shape. The main value has the Fermi level at the middle of each method's own gap, and on each side the charge that HSE06 makes stable there, among those found. The cores' own bands keep their filling.", "cell": "A periodic cell of 560 atoms, 12.3 Å long along the line, has two straight dislocations of opposite sign. Each lies 15 Å from the nearest other, and the cell was strained to cancel its mean stress, except along the line. The two cores are chemically unlike. One dislocation takes the defect.", "method": "Plane-wave PAW DFT in our DFT code, at 0 K, with no vibrations or spin–orbit coupling. Every run has a cutoff of 330 eV (the middle of its fade, and below the program's default for many elements) and Gaussian smearing of 0.01 eV. r²SCAN relaxed the structures, at its own lattice. The values in HSE06 and a dielectric-dependent r²SCAN hybrid (15.3% exact exchange, which is 1/ε∞ in r²SCAN) are single points on those. Each supercell's energy follows our DFT code's search for lower electronic states, magnetic ones included. The reference is a perfect supercell of 576 atoms with the same length along the line. Forces are under 0.02 eV/Å, at the k-point (¼, ¼, ¼). Charged cells have Kumagai and Oba's correction, with r²SCAN's static permittivity (a mean of 9.8), and the two cells are aligned by the potential at the atoms farthest from the cores. A charge counts only where our own test finds its carriers bound to the defect, and not spread through the cell or along a core. A carrier that only a hybrid's own relaxation would trap is missed.", "search": "At the core the learned potential PET-MAD made 54 relaxations, from unlike sites and from random leaps. At each charge of the main search another learned potential relaxed 33 starts. DFT relaxed 17 structures: the lowest of those and some sites picked for their strain or bonding, and at other charges its own lowest and some with a bond opened. The perfect crystal was searched likewise, with 13 in DFT.", "known_errors": "This kind of calculation missed its small check against measurements. In Si, r²SCAN binds neutral O 44% and neutral B 90% more strongly than measured, and neutral Au 53% more weakly, though measurements average over sites. A weaker check of sites, mostly against images of nitride alloys, passed with 9 of 10: in eight cases in GaN, AlN and diamond (four from one experiment) r²SCAN puts the solute on the observed side of the core, as its size alone would, and in GaN it picks the dislocation that gathers more Al, but not the one that gathers more Mg. Binding energies in other hosts, and the charge levels, are unchecked. In 15 repeats, a cell with 1.8 times the atoms changed r²SCAN's binding by 0.025 eV (3%) on average, and by up to 0.08 eV (20%) for a charged dopant in GaAs. In 5, a longer line changed it by 0.016 eV (1%) on average. In 29 random cases, two searches from different seeds, one twice as wide and neither with exchanges of atoms, gave main values within 0.05 eV in 25. For a vacancy and an interstitial in SiC they differed by 0.6 and 0.7 eV (19 and 66%). In 6 cases the energy at some charge differed by over 0.1 eV, so the other charges and the levels are less sure. On 67 bindings in 14 semiconductors, r²SCAN in VASP differed by 0.024 eV (2%) on average, and at most by 0.18 eV (43%), for Cu in InP. That leaves out five in which VASP ended in another spin state, and those in which it gave no value. In 58 tests of r²SCAN, PBEsol and RPBE on small cells, these settings gave forces within 0.5% of those at 600 eV with the default cores.", "doubts": ["Some of these results are doubtful; see the notes after them."], "charge": {"at_the_core": 1, "in_the_perfect_crystal": 2}, "binding_energy_eV": {"r²SCAN": 3.29, "HSE06": 3.15, "dielectric-dependent r²SCAN hybrid": 3.41}, "by_charge": {"+3": {"r²SCAN at the core": "2 Si at 1.89 Å, 0.0 μB", "r²SCAN in the perfect crystal": "2 Si at 1.86–2.31 Å, 0.0 μB", "binding_eV": {"r²SCAN": 2.72, "HSE06": 2.77}}, "+2": {"r²SCAN at the core": "1 Si at 1.65 Å, 1.0 μB", "r²SCAN in the perfect crystal": "1 Si at 1.79 Å, 1.0 μB", "binding_eV": {"r²SCAN": 2.82, "HSE06": 2.78}}, "+1": {"r²SCAN at the core": "1 Si at 1.63 Å, 0.0 μB", "r²SCAN in the perfect crystal": "2 Si at 1.78–1.79 Å, 0.0 μB", "binding_eV": {"r²SCAN": 3.3, "HSE06": 3.28}}, "0": {"r²SCAN at the core": "1 Si at 1.62 Å, 1.0 μB", "r²SCAN in the perfect crystal": "leaves electrons in a band"}, "−1": {"r²SCAN at the core": "2 Si at 1.83 Å, 0.0 μB, but not stable while the clean core is neutral, so the core itself may hold these carriers", "r²SCAN in the perfect crystal": "leaves electrons in a band"}}, "charge_levels": {"about": "Transitions between the charges that count, in eV above the perfect crystal's valence edge, so with no shallow, hydrogen-like ones. HSE06 has only the charges that r²SCAN makes stable, or nearly so, in or near its gap, at the core or in the crystal. The core's are given only within the window in which the clean core stays neutral, as judged by the clean array's bands and by opening a bond to trap two carriers.", "r²SCAN": {"crystal's_gap": 1.72, "in_the_perfect_crystal": {"+3/+2": 0.66, "+2/+1": 0.87}, "window": [0.34, 1.66], "at_the_core": {"+3/+1": 0.48, "+1/0": 1.37}, "binding_eV_with_the_Fermi_level_at_the_window's_ends": [2.72, 3.59]}, "HSE06": {"crystal's_gap": 2.23, "in_the_perfect_crystal": {"+3/+2": 1.09, "+2/+1": 1.24}, "window": [0.34, 2.18], "at_the_core": {"+3/+1": 0.91, "+1/0": 1.79}, "binding_eV_with_the_Fermi_level_at_the_window's_ends": [2.77, 3.66]}}, "by_place": {"about": "r²SCAN's binding at each unlike place that it relaxed, with the charge +1 there and in the perfect crystal. ", "columns": ["x from the core's middle (Å)", "y", "the clean site's volume (% over the crystal's)", "nearest atoms", "binding (eV)"], "rows": [[0.7, 0.4, 32.7, "1 Si at 1.63 Å", 3.3], [0.0, 1.9, 32.7, "2 Si at 1.82 Å", 2.6], [-1.7, 0.0, 4.3, "2 Si at 1.80 Å"], [7.7, 7.4, 0.0, "2 Si at 1.74–1.80 Å", 0.16, "between the dislocations"], [-0.5, -5.3, -8.3, "2 Si at 1.72–1.75 Å", 0.04]]}, "structures_in_r²SCAN": {"about": "Of the main states. Atoms are given in Å from the guest, with z along the line, and at the core y normal to {001}. The crystal's nearest neighbours are 1.89 Å apart. A Löwdin charge depends on its basis, and suits only a comparison of the two places.", "clean_core": {"period_ang": 3.08, "in_6.16_ang_of_line": {"rings_of_3_4_5_or_7_atoms": {"5": 4, "7": 4}, "atoms_without_their_four_usual_neighbours": {"Si bonded to 3 C and 1 Si": 4}}, "shortest_and_longest_bonds_ang": {"Si–C": [1.8, 2.18], "Si–Si": [2.3, 2.3]}, "least_and_greatest_bond_angle_deg": [97, 129]}, "at_the_core": {"ang_from_the_core's_middle": 0.8, "side": "level with its middle", "clean_site's_Voronoi_volume_percent_over_the_crystal's": 32.7, "clean_site's_neighbours": {"Si": 4}, "electron's_potential_energy_at_the_clean_site_over_the_far_atoms'_eV": -0.85, "nearest_atoms": "1 Si at 1.63 Å", "ang_off_its_site": 1.13, "host_atoms_that_moved_over_0.3_bonds": 0, "Lowdin_charge_e": -0.48, "moment_added_to_the_cell_muB": 0.0, "charge_correction_eV": 0.09, "atoms": ["F 0.00 0.00 0.00", "Si 1.60 -0.32 0.00", "C 1.74 -1.25 1.58", "C 1.74 -1.25 -1.58", "Si -0.76 2.23 -1.44", "Si -0.76 2.23 1.44", "C 2.77 1.10 0.00", "Si 0.49 -2.58 1.55", "Si 0.49 -2.58 -1.55", "Si -3.12 -0.26 0.00", "C -0.74 0.91 2.97", "C -0.74 0.91 -2.97", "Si 1.31 -0.12 3.05", "Si 1.31 -0.12 -3.05"]}, "in_the_perfect_crystal": {"nearest_atoms": "1 Si at 1.79 Å", "ang_off_its_site": 0.31, "host_atoms_that_moved_over_0.3_bonds": 0, "Lowdin_charge_e": -0.43, "moment_added_to_the_cell_muB": 1.0, "guest's_Hirshfeld_moment_muB": 0.05, "charge_correction_eV": 0.4, "atoms": ["F 0.00 0.00 0.00", "Si -0.84 0.59 -1.46", "Si -0.90 0.64 2.07", "Si 2.25 0.64 0.25", "Si 0.15 -2.33 0.25", "C -0.74 2.42 -1.29", "C 0.15 -0.11 -2.83", "C -2.53 -0.11 -1.29", "C -0.74 2.43 1.79", "C -2.54 -0.11 1.79", "C 1.93 2.43 0.25", "C -1.65 -2.63 0.25", "C 2.83 -0.11 -1.30", "C 1.05 -2.63 -1.30", "C 0.16 -0.11 3.34", "C 2.82 -0.11 1.81", "C 1.05 -2.62 1.81"]}}, "notes_on_the_results": {"doubts": ["Our DFT code warned of replaced_spins in r²SCAN.", "So whatever happens over about 5 Å from a core may owe more to the cell than to a lone dislocation."]}, "run_times": ["r²SCAN relaxation of the host alone in the dipole's cell, with a search for lower electronic states, in our DFT code (560 atoms): 261 s on 16 vCPUs (AMD EPYC).", "a search of a defect's sites and shapes, with the learned potential PET-MAD, 2 runs (560 to 576 atoms): 264 to 412 s each on 16 vCPUs (AMD EPYC, Intel Xeon).", "r²SCAN relaxation of the defect in the dipole's cell, with a search for lower electronic states, in our DFT code, 17 runs (560 atoms): 19 to 65 s each on one H100.", "relaxations with a learned potential, and not DFT, 10 runs (560 to 576 atoms): 4 to 11 s each on one shared H100.", "r²SCAN relaxation of the host after the guest has left, in the dipole's cell, with a search for lower electronic states, in our DFT code, 8 runs (560 atoms): 19 to 21 s each on one H100.", "HSE06 single point of the defect in the dipole's cell, with a search for lower electronic states, in our DFT code, 4 runs (560 atoms): 30 to 31 s each on one H100.", "HSE06 single point of the host alone in the dipole's cell, with a search for lower electronic states, in our DFT code (560 atoms): 32 s on one H100.", "r²SCAN relaxation of carriers that the clean core traps, in the dipole's cell, with a search for lower electronic states, in our DFT code, 2 runs (560 atoms): 277 to 365 s each on 16 vCPUs (AMD EPYC).", "dielectric-dependent r²SCAN hybrid single point of the defect in the dipole's cell, with a search for lower electronic states, in our DFT code (560 atoms): 39 s on one H100.", "dielectric-dependent r²SCAN hybrid single point of the host alone in the dipole's cell, with a search for lower electronic states, in our DFT code (560 atoms): 39 s on one H200.", "r²SCAN relaxation of the host alone in the perfect supercell, with a search for lower electronic states, in our DFT code (576 atoms): 245 s on 16 vCPUs (AMD EPYC).", "r²SCAN relaxation of the defect in the perfect supercell, with a search for lower electronic states, in our DFT code, 13 runs (576 atoms): 19 to 47 s each on one H100.", "HSE06 single point of the defect in the perfect supercell, with a search for lower electronic states, in our DFT code, 3 runs (576 atoms): 30 to 32 s each on one H100.", "HSE06 single point of the host alone in the perfect supercell, with a search for lower electronic states, in our DFT code (576 atoms): 29 s on one H200.", "dielectric-dependent r²SCAN hybrid single point of the defect in the perfect supercell, with a search for lower electronic states, in our DFT code (576 atoms): 40 s on one H100.", "dielectric-dependent r²SCAN hybrid single point of the host alone in the perfect supercell, with a search for lower electronic states, in our DFT code (576 atoms): 36 s on one H200."]}